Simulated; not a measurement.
{"material": "amorphous Sc₀.₇Sn₀.₃O₁.₆₅ on Si", "family": "amorphous insulators on silicon, germanium and other cubic channels", "design": {"channel": "Si", "host": "Sc", "guest": "Sn", "share": 0.3, "nitrogen": 0}, "what": "one periodic stack of amorphous Sc₀.₇Sn₀.₃O₁.₆₅ and Si(001), with two interfaces", "formula": "Sc30Sn13O87Si88", "method": "A stack is periodic, with two abrupt interfaces on Si(001), and has no native oxide, interlayer, hydrogen or fixed charge. The insulator has just enough extra anions to take the electrons of the faces' cut bonds. The insulator was melted and quenched between the faces by the learned potential PET-MAD, with every mass set to 25 u, under restraints that keep the channel whole, its back bonds free of anions, the anions apart and the film unpolarised. Then r²SCAN relaxed it for up to about eight steps at one k-point, with the channel's inner planes held, and lined up the two sides by the potentials at their atoms. The insulator's edges are medians over 6 cells of the glass alone, which PET-MAD quenched and r²SCAN relaxed. They are from PBE0 with 1/ε∞ of exact exchange, in one snapshot of PET-MAD's zero-point and 300 K vibrations. The channel's edges are HSE06's at r²SCAN's lattice, with the valence edge raised as spin–orbit coupling raises r²SCAN's. The code is our DFT code, but for the channel's lattice and spin–orbit shift and the glass's ε∞, which are VASP's.", "check_against_measurements": {"summary": "This method failed its check, against internal photoemission from one group on 12 channels and photoemission from seven groups on silicon. Between channels, a change in the insulator's conduction edge over the channel's valence edge was 0.68 eV off (root mean square), where 0.5 was allowed and predicting no change gives 0.70. A change of insulator was 0.69 eV off for electrons, against 0.64, and 0.87 for holes, against 0.92. Without silica, both were about twice as far off as predicting no change. Against internal photoemission, the conduction edges of insulators other than silica lay 0.5 eV too low on silicon, on average, and 0.5 eV too high on germanium. Barriers for holes were 0.7 eV too high on average, and Al₂O₃'s and HfO₂'s on silicon 0.9 to 2.3 eV too high. Nine of the alloy channels weren't compared, SiGe among them. The channel's gap, which the barrier for electrons subtracts, is unchecked, as are the density, the permittivity and the bonds.", "properties": {}}, "caveats": ["The potential feels no long-range field, and it sets where the ions near the interface end up, and so the interface's dipole. Melting eight pairs again in r²SCAN moved their mean barriers by up to 0.7 eV, and the standard errors leave that out.", "A stack has a gap if r²SCAN gives it over 0.3 eV at its one k-point. The others are averaged in, and the mean is unsound if they are the majority.", "By our own rule, a cell is partly crystallised if its cations' strongest Bragg peak is over half a perfect crystal's. Glassy ones have 0.15 to 0.4 of it, and some lie between.", "The hybrid's gaps of these glasses can miss those of real films by about 2 eV either way. Silica's is 9.9 eV against a measured 8.9 (Afanas'ev and Stesmans, 2000)."], "against_photoemission": "This very pair wasn't compared. In the check's Sc₂O₃ on Si, the insulator's conduction edge over the channel's valence edge is 0.33 eV below one group's measured value, and the barrier for holes is 0.51 eV above what follows from that group's gap of the insulator. This design may miss by another amount.", "this_stack": {"electron_barrier_ev": 0.646, "hole_barrier_ev": 2.87, "r2scan_gap_at_one_k_point_ev": 0.561}, "mean_of_all_stacks": {"electron_barrier_ev": null, "hole_barrier_ev": null, "percent_with_a_gap": 30.0}, "partly_crystallised": false, "strongest_bragg_peak_of_the_cations": 0.367, "mean_atom_of_the_channel_faces": {"bonds_to_insulator_anions": 2.125, "bonds_to_insulator_cations": 0.0, "bonds_along_the_face": 0.0, "share_with_under_four_bonds": 0.0}, "largest_force_left_ev_angstrom": 1.878, "quench_ps": 14.4, "structure_from_learned_potential": {"lattice_angstrom": [[10.88, 0.0, 0.0], [0.0, 10.88, 0.0], [0.0, 0.0, 30.782]], "sites_fractional": [["Si", 0.974, 0.9946, 0.439], ["Si", 0.2786, 0.2914, 0.4532], ["Si", 0.0239, 0.5134, 0.4406], ["Si", 0.2261, 0.7276, 0.4439], ["Si", 0.519, 0.0246, 0.4466], ["Si", 0.7378, 0.2318, 0.4383], ["Si", 0.5018, 0.4935, 0.4608], ["Si", 0.78, 0.7743, 0.4392], ["Si", 0.1382, 0.3767, 0.3984], ["Si", 0.3735, 0.135, 0.4043], ["Si", 0.125, 0.8779, 0.4], ["Si", 0.3791, 0.6224, 0.4004], ["Si", 0.624, 0.388, 0.4006], ["Si", 0.872, 0.1267, 0.3913], ["Si", 0.6225, 0.8778, 0.3999], ["Si", 0.8854, 0.6297, 0.3962], ["Si", 0.0068, 0.2545, 0.3537], ["Si", 0.2522, 0.0061, 0.357], ["Si", 0.0066, 0.755, 0.3525], ["Si", 0.2566, 0.5035, 0.3535], ["Si", 0.5004, 0.2549, 0.3563], ["Si", 0.7447, 0.9968, 0.3519], ["Si", 0.4994, 0.7497, 0.3556], ["Si", 0.7521, 0.5042, 0.3547], ["Si", 0.125, 0.125, 0.3093], ["Si", 0.375, 0.375, 0.3093], ["Si", 0.125, 0.625, 0.3093], ["Si", 0.375, 0.875, 0.3093], ["Si", 0.625, 0.125, 0.3093], ["Si", 0.875, 0.375, 0.3093], ["Si", 0.625, 0.625, 0.3093], ["Si", 0.875, 0.875, 0.3093], ["Si", 0.0, 0.0, 0.2651], ["Si", 0.25, 0.25, 0.2651], ["Si", 0.0, 0.5, 0.2651], ["Si", 0.25, 0.75, 0.2651], ["Si", 0.5, 0.0, 0.2651], ["Si", 0.75, 0.25, 0.2651], ["Si", 0.5, 0.5, 0.2651], ["Si", 0.75, 0.75, 0.2651], ["Si", 0.125, 0.375, 0.2209], ["Si", 0.375, 0.125, 0.2209], ["Si", 0.125, 0.875, 0.2209], ["Si", 0.375, 0.625, 0.2209], ["Si", 0.625, 0.375, 0.2209], ["Si", 0.875, 0.125, 0.2209], ["Si", 0.625, 0.875, 0.2209], ["Si", 0.875, 0.625, 0.2209], ["Si", 0.0, 0.25, 0.1767], ["Si", 0.25, 0.0, 0.1767], ["Si", 0.0, 0.75, 0.1767], ["Si", 0.25, 0.5, 0.1767], ["Si", 0.5, 0.25, 0.1767], ["Si", 0.75, 0.0, 0.1767], ["Si", 0.5, 0.75, 0.1767], ["Si", 0.75, 0.5, 0.1767], ["Si", 0.125, 0.125, 0.1325], ["Si", 0.375, 0.375, 0.1325], ["Si", 0.125, 0.625, 0.1325], ["Si", 0.375, 0.875, 0.1325], ["Si", 0.625, 0.125, 0.1325], ["Si", 0.875, 0.375, 0.1325], ["Si", 0.625, 0.625, 0.1325], ["Si", 0.875, 0.875, 0.1325], ["Si", 0.0014, 0.9987, 0.0862], ["Si", 0.253, 0.2427, 0.0889], ["Si", 0.9981, 0.5035, 0.089], ["Si", 0.2507, 0.7456, 0.0879], ["Si", 0.5081, 0.9961, 0.0858], ["Si", 0.7517, 0.2417, 0.0855], ["Si", 0.5016, 0.5, 0.0866], ["Si", 0.7548, 0.7466, 0.086], ["Si", 0.1171, 0.3656, 0.0494], ["Si", 0.3762, 0.1185, 0.0429], ["Si", 0.1186, 0.86, 0.0445], ["Si", 0.3714, 0.6208, 0.0409], ["Si", 0.6247, 0.3694, 0.0425], ["Si", 0.876, 0.1144, 0.0368], ["Si", 0.6342, 0.8679, 0.0382], ["Si", 0.893, 0.6346, 0.041], ["Si", 0.9772, 0.2778, 0.9982], ["Si", 0.2591, 0.9728, 0.0016], ["Si", 0.9913, 0.7358, 0.9683], ["Si", 0.2497, 0.4681, 0.0037], ["Si", 0.4709, 0.2698, 0.9958], ["Si", 0.7899, 0.954, 0.9888], ["Si", 0.4731, 0.7724, 0.9963], ["Si", 0.7685, 0.4878, 0.0015], ["O", 0.4291, 0.0958, 0.5989], ["Sn", 0.7849, 0.9721, 0.7678], ["O", 0.0393, 0.3746, 0.5737], ["O", 0.4026, 0.8418, 0.5772], ["Sc", 0.2382, 0.625, 0.9143], ["O", 0.545, 0.7069, 0.7019], ["O", 0.7634, 0.1955, 0.8667], ["O", 0.9265, 0.1623, 0.5558], ["O", 0.9977, 0.0831, 0.4801], ["O", 0.7151, 0.7007, 0.6432], ["O", 0.0358, 0.2636, 0.9493], ["Sc", 0.0219, 0.9282, 0.6924], ["O", 0.1655, 0.5066, 0.9626], ["Sn", 0.5207, 0.4511, 0.8032], ["Sc", 0.5456, 0.2349, 0.6274], ["O", 0.7234, 0.1798, 0.6302], ["Sn", 0.7578, 0.6958, 0.8265], ["Sc", 0.8312, 0.0445, 0.5197], ["O", 0.3963, 0.5148, 0.9181], ["O", 0.3767, 0.3658, 0.8319], ["O", 0.6664, 0.1046, 0.5423], ["Sc", 0.9969, 0.464, 0.9236], ["Sc", 0.3021, 0.9597, 0.6122], ["Sn", 0.0725, 0.5714, 0.5688], ["O", 0.6173, 0.2845, 0.798], ["O", 0.6304, 0.9222, 0.6206], ["Sn", 0.6503, 0.6317, 0.5283], ["O", 0.8162, 0.8958, 0.8342], ["Sn", 0.2569, 0.2323, 0.8219], ["O", 0.6131, 0.4521, 0.4957], ["O", 0.1359, 0.7811, 0.7119], ["O", 0.1211, 0.6225, 0.4535], ["O", 0.5398, 0.4164, 0.644], ["O", 0.202, 0.0401, 0.9603], ["Sn", 0.7638, 0.35, 0.8344], ["Sc", 0.0943, 0.3523, 0.6438], ["O", 0.1902, 0.0718, 0.5766], ["O", 0.3894, 0.3905, 0.4649], ["O", 0.485, 0.6283, 0.4874], ["O", 0.1204, 0.5735, 0.6378], ["O", 0.3672, 0.8551, 0.772], ["Sc", 0.6395, 0.2912, 0.5313], ["O", 0.8783, 0.4243, 0.646], ["O", 0.3556, 0.1373, 0.7739], ["O", 0.1346, 0.8384, 0.8], ["O", 0.3747, 0.5981, 0.6549], ["Sn", 0.9881, 0.2082, 0.7543], ["O", 0.1248, 0.5235, 0.8785], ["O", 0.988, 0.4322, 0.482], ["O", 0.3358, 0.728, 0.8677], ["Sc", 0.1246, 0.132, 0.9155], ["O", 0.2744, 0.5667, 0.5611], ["O", 0.724, 0.3715, 0.5778], ["Sn", 0.4826, 0.8418, 0.8879], ["Sc", 0.0183, 0.0284, 0.5973], ["O", 0.7451, 0.6757, 0.4752], ["Sc", 0.0278, 0.709, 0.7611], ["O", 0.6878, 0.5318, 0.9611], ["O", 0.3525, 0.3643, 0.9902], ["O", 0.6875, 0.7699, 0.7735], ["O", 0.5228, 0.6141, 0.5796], ["O", 0.901, 0.9214, 0.5593], ["O", 0.8637, 0.8961, 0.4575], ["Sn", 0.7263, 0.0313, 0.6668], ["O", 0.9191, 0.8606, 0.7433], ["O", 0.6534, 0.8191, 0.5436], ["O", 0.3702, 0.8797, 0.9869], ["Sc", 0.5358, 0.8405, 0.7456], ["O", 0.1785, 0.0611, 0.8276], ["O", 0.7023, 0.5198, 0.8061], ["O", 0.8854, 0.9429, 0.6461], ["Sc", 0.0141, 0.9519, 0.8326], ["Sn", 0.5303, 0.1887, 0.7513], ["Sc", 0.3942, 0.4753, 0.6019], ["Sc", 0.869, 0.4433, 0.7134], ["O", 0.1536, 0.5884, 0.7862], ["O", 0.1263, 0.7555, 0.948], ["O", 0.8799, 0.3916, 0.9839], ["O", 0.4438, 0.6055, 0.7814], ["O", 0.8998, 0.8561, 0.9744], ["O", 0.627, 0.7072, 0.8715], ["Sn", 0.2364, 0.9793, 0.7718], ["Sc", 0.5468, 0.9691, 0.5566], ["O", 0.9247, 0.0807, 0.7978], ["O", 0.5849, 0.4232, 0.8703], ["O", 0.031, 0.3333, 0.7085], ["O", 0.928, 0.6243, 0.9419], ["O", 0.1306, 0.8863, 0.6339], ["O", 0.9875, 0.0276, 0.8901], ["Sc", 0.508, 0.517, 0.7], ["O", 0.9098, 0.6141, 0.7224], ["O", 0.603, 0.024, 0.7745], ["O", 0.7328, 0.0067, 0.9448], ["O", 0.5566, 0.1413, 0.6894], ["Sc", 0.5183, 0.7587, 0.6351], ["O", 0.6965, 0.5146, 0.7], ["Sc", 0.2948, 0.6952, 0.8042], ["O", 0.5057, 0.732, 0.9464], ["Sc", 0.4191, 0.3428, 0.9], ["O", 0.8383, 0.103, 0.7197], ["O", 0.626, 0.133, 0.4498], ["O", 0.7988, 0.2517, 0.486], ["Sc", 0.3697, 0.7013, 0.5353], ["O", 0.2597, 0.232, 0.8876], ["O", 0.4785, 0.9823, 0.4939], ["Sc", 0.7834, 0.8107, 0.5927], ["Sc", 0.0385, 0.4841, 0.8228], ["O", 0.5081, 0.2446, 0.9464], ["O", 0.9309, 0.6513, 0.817], ["O", 0.4748, 0.3723, 0.7409], ["Sc", 0.8676, 0.2752, 0.6049], ["O", 0.3629, 0.8452, 0.662], ["O", 0.7876, 0.621, 0.5709], ["O", 0.6904, 0.8998, 0.7096], ["O", 0.2696, 0.7798, 0.4894], ["Sc", 0.5755, 0.5694, 0.9143], ["Sc", 0.7453, 0.7011, 0.7078], ["Sc", 0.7234, 0.5138, 0.6238], ["O", 0.1144, 0.0598, 0.7311], ["O", 0.0137, 0.1854, 0.6354], ["Sc", 0.0183, 0.2746, 0.5135], ["O", 0.2695, 0.3299, 0.6183], ["Sc", 0.8009, 0.0386, 0.8861], ["Sc", 0.3026, 0.2174, 0.568], ["O", 0.2137, 0.2566, 0.4997], ["Sn", 0.2226, 0.7157, 0.66], ["O", 0.104, 0.3042, 0.7994], ["O", 0.874, 0.3503, 0.7769], ["O", 0.4712, 0.3138, 0.5654], ["O", 0.9039, 0.4256, 0.868]]}, "structure_after_r2scan": {"lattice_angstrom": [[10.88, 0.0, 0.0], [0.0, 10.88, 0.0], [0.0, 0.0, 30.782]], "sites_fractional": [["Si", 0.9722, 0.9939, 0.4397], ["Si", 0.2774, 0.2905, 0.453], ["Si", 0.0226, 0.5131, 0.4411], ["Si", 0.2228, 0.727, 0.4454], ["Si", 0.5179, 0.0254, 0.4476], ["Si", 0.7366, 0.2309, 0.4399], ["Si", 0.5051, 0.488, 0.4629], ["Si", 0.7791, 0.7739, 0.44], ["Si", 0.1359, 0.3757, 0.3994], ["Si", 0.3725, 0.1349, 0.4056], ["Si", 0.1245, 0.8778, 0.3996], ["Si", 0.3715, 0.6304, 0.3977], ["Si", 0.6229, 0.3893, 0.4005], ["Si", 0.8708, 0.1269, 0.3914], ["Si", 0.6219, 0.8786, 0.4017], ["Si", 0.8841, 0.6295, 0.3975], ["Si", 0.0065, 0.2542, 0.3538], ["Si", 0.2529, 0.0064, 0.3571], ["Si", 0.0049, 0.7526, 0.3529], ["Si", 0.2542, 0.5003, 0.3537], ["Si", 0.4987, 0.2541, 0.3568], ["Si", 0.7433, 0.9959, 0.3526], ["Si", 0.502, 0.7522, 0.3554], ["Si", 0.7524, 0.5055, 0.3549], ["Si", 0.125, 0.125, 0.3093], ["Si", 0.375, 0.375, 0.3093], ["Si", 0.125, 0.625, 0.3093], ["Si", 0.375, 0.875, 0.3093], ["Si", 0.625, 0.125, 0.3093], ["Si", 0.875, 0.375, 0.3093], ["Si", 0.625, 0.625, 0.3093], ["Si", 0.875, 0.875, 0.3093], ["Si", 0.0, 0.0, 0.2651], ["Si", 0.25, 0.25, 0.2651], ["Si", 0.0, 0.5, 0.2651], ["Si", 0.25, 0.75, 0.2651], ["Si", 0.5, 0.0, 0.2651], ["Si", 0.75, 0.25, 0.2651], ["Si", 0.5, 0.5, 0.2651], ["Si", 0.75, 0.75, 0.2651], ["Si", 0.125, 0.375, 0.2209], ["Si", 0.375, 0.125, 0.2209], ["Si", 0.125, 0.875, 0.2209], ["Si", 0.375, 0.625, 0.2209], ["Si", 0.625, 0.375, 0.2209], ["Si", 0.875, 0.125, 0.2209], ["Si", 0.625, 0.875, 0.2209], ["Si", 0.875, 0.625, 0.2209], ["Si", 0.0, 0.25, 0.1767], ["Si", 0.25, 0.0, 0.1767], ["Si", 0.0, 0.75, 0.1767], ["Si", 0.25, 0.5, 0.1767], ["Si", 0.5, 0.25, 0.1767], ["Si", 0.75, 0.0, 0.1767], ["Si", 0.5, 0.75, 0.1767], ["Si", 0.75, 0.5, 0.1767], ["Si", 0.125, 0.125, 0.1325], ["Si", 0.375, 0.375, 0.1325], ["Si", 0.125, 0.625, 0.1325], ["Si", 0.375, 0.875, 0.1325], ["Si", 0.625, 0.125, 0.1325], ["Si", 0.875, 0.375, 0.1325], ["Si", 0.625, 0.625, 0.1325], ["Si", 0.875, 0.875, 0.1325], ["Si", 0.9967, 0.997, 0.0844], ["Si", 0.2536, 0.2445, 0.0896], ["Si", 0.9976, 0.5019, 0.0903], ["Si", 0.2533, 0.7422, 0.0874], ["Si", 0.5066, 0.999, 0.0875], ["Si", 0.7504, 0.244, 0.0865], ["Si", 0.5009, 0.5003, 0.0868], ["Si", 0.7484, 0.75, 0.0884], ["Si", 0.1154, 0.3654, 0.0505], ["Si", 0.3882, 0.1322, 0.0443], ["Si", 0.1459, 0.8778, 0.0408], ["Si", 0.3723, 0.6216, 0.04], ["Si", 0.6221, 0.3692, 0.0431], ["Si", 0.8717, 0.1188, 0.0374], ["Si", 0.6277, 0.8709, 0.0411], ["Si", 0.8741, 0.6251, 0.0458], ["Si", 0.9762, 0.2804, 0.9995], ["Si", 0.2809, 0.9971, 0.0015], ["Si", 0.9622, 0.7244, 0.9844], ["Si", 0.2478, 0.4682, 0.0063], ["Si", 0.4719, 0.2758, 0.9957], ["Si", 0.7766, 0.9604, 0.9936], ["Si", 0.4741, 0.7774, 0.998], ["Si", 0.7619, 0.4833, 0.0029], ["O", 0.4318, 0.0944, 0.6007], ["Sn", 0.7878, 0.9663, 0.7692], ["O", 0.0381, 0.371, 0.574], ["O", 0.4028, 0.8394, 0.579], ["Sc", 0.2401, 0.6322, 0.9234], ["O", 0.5445, 0.6982, 0.705], ["O", 0.7736, 0.1965, 0.8689], ["O", 0.9283, 0.1584, 0.5561], ["O", 0.9979, 0.0815, 0.4809], ["O", 0.7106, 0.6958, 0.6444], ["O", 0.0352, 0.2663, 0.9506], ["Sc", 0.0188, 0.927, 0.6933], ["O", 0.1596, 0.508, 0.9657], ["Sn", 0.52, 0.4534, 0.8085], ["Sc", 0.5546, 0.2326, 0.6262], ["O", 0.7291, 0.1699, 0.6328], ["Sn", 0.7635, 0.6905, 0.8299], ["Sc", 0.8316, 0.0411, 0.5205], ["O", 0.3864, 0.5274, 0.9249], ["O", 0.3641, 0.3758, 0.8327], ["O", 0.668, 0.1023, 0.5453], ["Sc", 0.9986, 0.4686, 0.9257], ["Sc", 0.3041, 0.9589, 0.6141], ["Sn", 0.0734, 0.5671, 0.5681], ["O", 0.6121, 0.2823, 0.805], ["O", 0.628, 0.9177, 0.6227], ["Sn", 0.65, 0.6302, 0.5289], ["O", 0.8196, 0.8929, 0.836], ["Sn", 0.254, 0.2352, 0.8227], ["O", 0.614, 0.4497, 0.4986], ["O", 0.1338, 0.7769, 0.7118], ["O", 0.1203, 0.6213, 0.4552], ["O", 0.5383, 0.4125, 0.6442], ["O", 0.2122, 0.0485, 0.9593], ["Sn", 0.778, 0.3413, 0.832], ["Sc", 0.0934, 0.3486, 0.643], ["O", 0.1933, 0.0681, 0.5772], ["O", 0.3876, 0.3919, 0.4648], ["O", 0.4839, 0.6242, 0.4871], ["O", 0.1197, 0.5722, 0.6376], ["O", 0.3698, 0.8572, 0.7759], ["Sc", 0.6373, 0.2849, 0.5315], ["O", 0.8807, 0.4194, 0.6456], ["O", 0.3587, 0.139, 0.7761], ["O", 0.1369, 0.8393, 0.8014], ["O", 0.3748, 0.5956, 0.655], ["Sn", 0.9914, 0.2016, 0.7534], ["O", 0.132, 0.5371, 0.8832], ["O", 0.9868, 0.4315, 0.4827], ["O", 0.3298, 0.7415, 0.8758], ["Sc", 0.1207, 0.1348, 0.9161], ["O", 0.274, 0.5663, 0.5613], ["O", 0.7134, 0.3575, 0.582], ["Sn", 0.4894, 0.8503, 0.8902], ["Sc", 0.0212, 0.0242, 0.5971], ["O", 0.7454, 0.6763, 0.4768], ["Sc", 0.0313, 0.7049, 0.7615], ["O", 0.6898, 0.5334, 0.9612], ["O", 0.3482, 0.3644, 0.9913], ["O", 0.6949, 0.7588, 0.7758], ["O", 0.521, 0.6112, 0.5794], ["O", 0.8985, 0.9187, 0.5606], ["O", 0.8632, 0.8956, 0.4587], ["Sn", 0.7255, 0.0223, 0.669], ["O", 0.9205, 0.8541, 0.7449], ["O", 0.6511, 0.8154, 0.5459], ["O", 0.3768, 0.8884, 0.9862], ["Sc", 0.5373, 0.8246, 0.7506], ["O", 0.1791, 0.063, 0.8294], ["O", 0.7078, 0.5115, 0.8125], ["O", 0.8817, 0.9296, 0.6473], ["Sc", 0.0138, 0.9495, 0.8339], ["Sn", 0.5353, 0.1892, 0.7551], ["Sc", 0.3924, 0.4716, 0.6018], ["Sc", 0.8705, 0.4366, 0.7126], ["O", 0.1621, 0.5923, 0.7887], ["O", 0.1101, 0.7655, 0.9886], ["O", 0.8799, 0.3953, 0.9852], ["O", 0.452, 0.6181, 0.7917], ["O", 0.8839, 0.8541, 0.9862], ["O", 0.6314, 0.7083, 0.8738], ["Sn", 0.2393, 0.9809, 0.7743], ["Sc", 0.5459, 0.9673, 0.5578], ["O", 0.9267, 0.0775, 0.7981], ["O", 0.5593, 0.4349, 0.8748], ["O", 0.033, 0.3277, 0.708], ["O", 0.9427, 0.639, 0.9408], ["O", 0.1308, 0.8865, 0.635], ["O", 0.9868, 0.0216, 0.8921], ["Sc", 0.5103, 0.5098, 0.6999], ["O", 0.9104, 0.607, 0.7247], ["O", 0.6107, 0.025, 0.778], ["O", 0.7311, 0.0022, 0.9462], ["O", 0.5644, 0.1458, 0.6929], ["Sc", 0.5161, 0.754, 0.6361], ["O", 0.699, 0.5084, 0.6997], ["Sc", 0.2962, 0.7016, 0.8109], ["O", 0.5126, 0.7401, 0.9482], ["Sc", 0.4041, 0.3541, 0.9028], ["O", 0.8501, 0.0871, 0.7188], ["O", 0.6243, 0.135, 0.4528], ["O", 0.7986, 0.2515, 0.4874], ["Sc", 0.3712, 0.7004, 0.5357], ["O", 0.2488, 0.2416, 0.8882], ["O", 0.479, 0.9833, 0.4955], ["Sc", 0.7825, 0.808, 0.5947], ["Sc", 0.0535, 0.4908, 0.8272], ["O", 0.5032, 0.2523, 0.9455], ["O", 0.9374, 0.6502, 0.8196], ["O", 0.482, 0.3764, 0.745], ["Sc", 0.8674, 0.2675, 0.6053], ["O", 0.3621, 0.841, 0.6635], ["O", 0.785, 0.6139, 0.5721], ["O", 0.6872, 0.8928, 0.7126], ["O", 0.2711, 0.7795, 0.4903], ["Sc", 0.5698, 0.5756, 0.9171], ["Sc", 0.7465, 0.6949, 0.7092], ["Sc", 0.723, 0.5081, 0.6245], ["O", 0.1183, 0.0562, 0.7326], ["O", 0.0138, 0.1784, 0.6359], ["Sc", 0.0176, 0.2728, 0.5132], ["O", 0.2674, 0.3291, 0.6174], ["Sc", 0.8005, 0.035, 0.8879], ["Sc", 0.3035, 0.2141, 0.5677], ["O", 0.2144, 0.2562, 0.5004], ["Sn", 0.2213, 0.7133, 0.66], ["O", 0.1002, 0.3041, 0.7989], ["O", 0.8629, 0.3324, 0.7726], ["O", 0.47, 0.3096, 0.5653], ["O", 0.9157, 0.4208, 0.8676]]}, "definitions": "The barrier for holes is the channel's valence edge less the insulator's, and that for electrons is the insulator's conduction edge less the channel's. By our own rule, the glass's valence edge passes over one filled level for every 20 anions, which in oxides usually puts it 0.2 to 0.7 eV under the highest, and with nitrogen can put it further. Its conduction edge passes over up to as many empty levels that are spread over fewer than ten atoms.", "notes_on_the_results": {"why_null": "Most of this design's stacks have no gap, so charge can cross their interfaces and pin the line-up. The mean barriers are left null, as are those of each stack with no gap."}, "run_times": ["r²SCAN and HSE06 on the channel's crystal in our DFT code (8 atoms): 26 s on 16 vCPUs (Intel Xeon).", "melt, quench and vibrations of the glass with PET-MAD, 6 runs (106 atoms): 1,028 to 3,098 s each on 4 vCPUs (AMD EPYC, Intel Xeon).", "r²SCAN relaxation of the glass in our DFT code, 6 runs (106 atoms): 94 to 472 s each on 16 vCPUs (AMD EPYC, Intel Xeon).", "levels of the glass in our DFT code, once with HSE06 and twice with dielectric-dependent PBE0, 6 runs (106 atoms): 275 to 382 s each on 16 vCPUs (AMD EPYC).", "melt and quench of the insulator on the channel with PET-MAD, 10 runs (218 atoms): 755 to 2,742 s each on 16 vCPUs (AMD EPYC, Intel Xeon).", "r²SCAN relaxation of the stack in our DFT code, 10 runs (218 atoms): 132 to 396 s each on 16 vCPUs (AMD EPYC, Intel Xeon)."]}